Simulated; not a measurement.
{"formula": "Ca2CdNpO6", "space_group": "R3", "property": "magnetic ground state among collinear orders", "method": {"name": "r²SCAN", "program": "dft", "known_error": "On compounds of Ce, Yb and the actinides in our tests, it told rightly whether a magnet has a net moment or is an antiferromagnet in 29 of 41, and gave moments to 30 of 43 that have no magnetic order."}, "notes": ["The moments are spins alone, and a site's is that within a sphere whose radius is about 0.4 of its atom's shortest bond.", "A label such as O1 counts that element's sites, in the structure's order.", "The values with spin–orbit coupling rest on a further run, with no atom moved and the spins started along c. All the others leave it out. A small change in an actinide's spin doesn't show that the coupling matters little.", "A partly filled 5f shell has several states in r²SCAN, and a calculation can end in one that is up to 0.1 eV per atom above the lowest, with another gap and another ranking of the magnetic orders.", "The moments on neptunium are the spins alone, without the orbital moment, which opposes the spin and is usually as large or larger. The real moments on neptunium, and their order, may be quite different, or they may vanish.", "r²SCAN puts the filled 5f levels of neptunium too high and the empty ones too low, so the real gap may be much wider than r²SCAN's, as it was by 1.5 to 2 eV in our tests of three dioxides.", "With spin–orbit coupling a gap in r²SCAN is usually too narrow, so it needn't be nearer the real one than the gap without."], "caution": "Some of these results are doubtful; see the notes after them.", "structure": {"cell": {"a": 5.775, "c": 14.805}, "sites": [["Ca", "3a", 0, 0, 0], ["Ca", "3a", 0, 0, 0.4922], ["Cd", "3a", 0, 0, 0.2175], ["Np", "3a", 0, 0, 0.7088], ["O", "9b", 0.0012, 0.3866, 0.4457], ["O", "9b", 0.0681, 0.6928, 0.2876]], "relaxed_in": "r²SCAN", "starting_structure": "a calculated one from the Alexandria database"}, "values": {"magnetic_order": "antiferromagnetic", "kind_of_order_is_decided_in_this_method": false, "net_moment_μB_per_formula_unit": 0.0, "site_moments_μB": {"Np": [1.03, -1.03], "O1": [0.04, -0.04], "O2": [0.04, -0.04]}, "with_spin_orbit": {"sizes_of_spin_moments_μB": {"Np": 0.95}}, "without_it_on_the_same_k_points": {"sizes_of_spin_moments_μB": {"Np": 1.03}}, "list_of_orders": [{"order": "the ground state's order (spins opposed in none of the Np–Np pairs at 5.77 Å and all at 5.96 Å)", "energy_meV_per_magnetic_atom": -0.4}, {"order": "spins opposed in 2/3 of the Np–Np pairs at 5.77 Å and 2/3 at 5.96 Å", "energy_meV_per_magnetic_atom": -0.3}, {"order": "spins opposed in 2/3 of the Np–Np pairs at 5.77 Å and 1/3 at 5.96 Å", "energy_meV_per_magnetic_atom": -0.2}, {"order": "parallel spins", "energy_meV_per_magnetic_atom": 0}]}, "ground_state": {"method": "r²SCAN", "program": "dft", "energy_above_hull_meV_per_atom": 30}, "notes_on_the_results": {"notes": ["By their coarse meshes of k-points, the list's energies can be several meV off.", "The lowest orders that were compared lie within 1 meV per magnetic atom of each other, so in this method the crystal would order only below about 10 K, if at all, unless other pairs of spins couple more strongly.", "The magnetic order is undecided, since the lowest states are too close to rank with confidence. One of them has a net moment of 1.0 μB per formula unit, and the values are for another. Spins are parallel out to 5.77 Å, and opposed in all of the Np–Np pairs at 5.96 Å and in all at 8.30 Å. The spins form alternating (001) layers, 4.9 Å apart.", "This is the lowest state found from five collinear starts. The list's distances and energies, per Np, are from rougher runs with fewer k-points, on the structure relaxed from parallel spins. With the full k-points, and relaxed only where that promised a gain, this state lies 0.4 meV per Np below parallel spins. Relaxing this order promised next to no gain, so its structure is the one to which the parallel start relaxed. The gap depends on the order: in r²SCAN and on the same k-points, another state, with a net moment of 1.0 μB per formula unit, has a gap that is 0.11 eV narrower. The list leaves out the state without moments, which lies at +651."]}}